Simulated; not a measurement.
{"formula": "Ba2SrIr3O12", "space_group": "Cm", "property": "Bader charges", "method": {"name": "r²SCAN, with Bader's analysis of the density", "program": "our DFT code", "known_error": "In our tests on over 100 crystals, our DFT code's and VASP's mean charges of an element differed by 0.01 e in the median, and by about 0.3 e at most, in perchlorates, where our DFT code's match a calculation with all the electrons."}, "notes": ["Sites are numbered by element in the order of the structure's list, and are given only where an element's atoms differ by 0.05 e or more.", "A Bader charge is not an oxidation state: in a salt it's usually smaller, and in an alloy it also counts how the atoms share the space.", "Our own script averages the atoms' charges, and gives any maximum of the density on a bond between two like atoms of a non-metal or metalloid to those atoms.", "Electrons between the atoms, as in an electride, count as an atom's unless the density has a maximum there.", "The values leave out spin–orbit coupling.", "The remaining notes are on the crystal's structure and ground state.", "The crystal's structure is within 0.1 Å of space group C2/m.", "Without a U, r²SCAN can turn an insulating oxide or halide with moments into a metal.", "The magnetic orders were compared without spin–orbit coupling, which is strong on Ir, and can change which is lowest.", "r²SCAN can give a metal moments that are too large, or that the real one lacks, and can choose the wrong order."], "caution": "The crystal's structure or ground state is in some doubt; see the notes after the results.", "structure": {"cell": {"a": 12.23, "b": 7.218, "c": 6.731, "beta": 123.08}, "sites": [["Ba", "2a", 0, 0, 0], ["Ba", "2a", 0.2471, 0, 0.8291], ["Sr", "2a", 0.6228, 0, 0.4138], ["Ir", "2a", 0.6236, 0, 0.9153], ["Ir", "4b", 0.3735, 0.25, 0.4165], ["O", "2a", 0.2987, 0, 0.3315], ["O", "2a", 0.4797, 0, 0.9218], ["O", "2a", 0.7677, 0, 0.9101], ["O", "2a", 0.9485, 0, 0.5018], ["O", "4b", 0.0567, 0.3044, 0.6739], ["O", "4b", 0.1892, 0.305, 0.1595], ["O", "4b", 0.3195, 0.2752, 0.6261], ["O", "4b", 0.425, 0.2269, 0.2033]], "relaxed_in": "r²SCAN", "starting_structure": "a calculated one from the Alexandria database"}, "values": {"mean_charges_e": {"Ba": 1.67, "Sr": 1.65, "Ir": 2.23, "O": -0.97}, "charges_of_unlike_sites_e": {"Ir1": 2.33, "Ir2": 2.18, "O1": -0.97, "O2": -0.84, "O3": -0.83, "O4": -0.97, "O5": -1.02, "O6": -1.02, "O7": -1.0, "O8": -1.0}, "mean_basin_volumes_Å3": {"Ba": 24.6, "Sr": 15.8, "Ir": 10.8, "O": 12.6}}, "ground_state": {"method": "r²SCAN", "program": "our DFT code", "energy_above_hull_meV_per_atom": 34, "magnetic_order": "antiferromagnetic", "kind_of_order_is_decided_in_this_method": false}, "notes_on_the_results": {"notes": ["The remaining notes are on the crystal's structure and ground state.", "The crystal's relaxation began in space group R-3m with 18 atoms in the primitive cell, and didn't keep that symmetry.", "The magnetic order is undecided, since a start with parallel spins from this structure ends lower.", "Against the structure on which the magnetic orders were first compared, the lowest one's relaxation strains the crystal by up to 4.3% and shifts atoms by up to 0.68 Å.", "Relaxed from the crystal's structure, a start with parallel spins ends as low or lower, so the magnetic order is in doubt."]}, "run_times": {"this_property": ["Our DFT code, r²SCAN single point with Bader charges (36 atoms, 256 k-points, spin-polarised): 2.4 min on 16 vCPUs (AMD EPYC)."]}}